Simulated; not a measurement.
{"formula": "PdPtZn2", "space_group": "Fm-3m", "property": "orbital make-up of the electronic states", "method": {"name": "r²SCAN, with Löwdin's projections of the states", "program": "our DFT code", "known_error": "In our tests on 61 crystals, our DFT code and VASP agreed within 0.05 eV on a centre and 1 point on a share nine times in ten, but another choice of orbitals often changes a share by 10 to 60% of itself, and typically moves a centre by 0.1 eV, or by 0.3 for an early metal's d and 0.7 for a metal's p."}, "notes": ["Our DFT code projects the states on free atoms' orbitals, made orthogonal by Löwdin's method, and our own script averages over energy, so counts and shares are approximate.", "A shell's centre is the mean energy of the middle 80% of its filled states, over all its element's atoms, and its marks are the means around their 10% and 90% points. Its count includes its share of the bonds, so a formally empty shell has one too.", "In our tests against measurement (in arXiv:1505.05245 and arXiv:2007.11150), r²SCAN put the d states of Zn and Cd 1.6 to 3.2 eV too high.", "Energies are from the Fermi level, and states are counted down to −12 eV, or −17 for Zn 3d. A shell may have gaps between its marks, so its centre is a mean and needn't be a level. Weight in a distant band can pull a mark far out, and the centre too.", "Densities of states are of both spins, and are converged to about 5%, except beside narrow peaks and in dips. Those at the Fermi level are averaged over about 0.1 eV, so beside a steep edge they take in its tail.", "These states are calculated without spin–orbit coupling, which would split Pt 5d."], "caution": "Some of these results are doubtful; see the notes after them.", "structure": {"cell": {"a": 6.076}, "sites": [["Pd", "4a", 0, 0, 0], ["Pt", "4b", 0.5, 0.5, 0.5], ["Zn", "8c", 0.25, 0.25, 0.25]], "relaxed_in": "r²SCAN", "starting_structure": "a calculated one from the Alexandria database"}, "values": {"filled_shells": {"Pd 4d": {"electrons_per_atom": 9.6, "centre_eV": -3.35, "lower_mark_eV": -5.8, "upper_mark_eV": -1.9}, "Pt 5d": {"electrons_per_atom": 9.4, "centre_eV": -3.54, "lower_mark_eV": -6.2, "upper_mark_eV": -2.0}, "Zn 3d": {"electrons_per_atom": 10.0, "centre_eV": -7.55, "lower_mark_eV": -8.0, "upper_mark_eV": -6.5}}, "states_at_the_fermi_level_per_eV_per_atom": 0.35, "mean_states_per_eV_per_atom_in_ranges_from_the_fermi_level": {"−1.5 to 0 eV": 0.26, "−0.3 to 0 eV": 0.35, "0 to 0.3 eV": 0.36, "0 to 1.5 eV": 0.3}, "shares_at_the_fermi_level_percent": {"Pd 4d": 21, "Pt 5d": 19, "Zn 3d": 1, "the rest": 59}, "states_at_the_fermi_level_per_eV_per_atom_of_its_element": {"Pd 4d": 0.3, "Pt 5d": 0.27, "Zn 3d": 0.008}}, "ground_state": {"method": "r²SCAN", "program": "our DFT code", "energy_above_hull_meV_per_atom": 20, "magnetic_order": "none"}, "notes_on_the_results": {"notes": ["Within 1.5 eV of the Fermi level the density of states, per eV and atom and averaged over about 0.1 eV, is highest (0.43) at the lower end of that range. Within 1.5 eV of the Fermi level it is lowest (0.13) at −0.80 eV.", "The rest of the states lies in shells that aren't named, such as most elements' outer s, or in no orbital, as between the atoms. At the Fermi level it is so large that the named shells are a poor description. Most metals' empty p shells aren't projected on, so their neighbours' counts and shares take in part of that weight.", "The remaining notes are on the crystal's structure and ground state.", "The crystal lies 20 meV per atom above another structure of this formula, one from our own calculations in space group I4/mmm."]}, "run_times": {"this_property": ["Our DFT code, r²SCAN single point with density of states (4 atoms, 10×10×10 k-mesh, 19×19×19 k-mesh for the density of states): 22 s on 4 vCPUs (Intel Xeon)."]}}